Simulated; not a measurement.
{"formula": "NiIrB", "space_group": "F-43m", "property": "Bader charges", "method": {"name": "r²SCAN, with Bader's analysis of the density", "program": "our DFT code", "known_error": "In our tests on over 100 crystals, our DFT code's and VASP's mean charges of an element differed by 0.01 e in the median, and by about 0.3 e at most, in perchlorates, where our DFT code's match a calculation with all the electrons."}, "notes": ["A Bader charge is not an oxidation state: in a salt it's usually smaller, and in an alloy it also counts how the atoms share the space.", "Our own script averages the atoms' charges, and gives any maximum of the density on a bond between two like atoms of a non-metal or metalloid to those atoms.", "Electrons between the atoms, as in an electride, count as an atom's unless the density has a maximum there.", "The values leave out spin–orbit coupling."], "values": {"mean_charges_e": {"Ni": 0.26, "Ir": -0.43, "B": 0.17}, "mean_basin_volumes_Å3": {"Ni": 9.6, "Ir": 16.6, "B": 6.3}}, "structure": {"cell": {"a": 5.065}, "sites": [["Ni", "4a", 0, 0, 0], ["Ir", "4b", 0.5, 0.5, 0.5], ["B", "4c", 0.25, 0.25, 0.25]], "relaxed_in": "r²SCAN", "starting_structure": "a calculated one from the Alexandria database"}, "ground_state": {"method": "r²SCAN", "program": "our DFT code", "energy_above_hull_meV_per_atom": 2, "magnetic_order": "none"}, "run_times": {"this_property": ["Our DFT code, r²SCAN single point with Bader charges (3 atoms, 19×19×19 k-mesh): 11 s on 4 vCPUs (AMD EPYC)."]}}